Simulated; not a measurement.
{"formula": "Ti3Co2In3", "space_group": "P-62m", "property": "magnetic moments under pressure", "method": {"name": "r²SCAN, from cells of slightly less and more volume with the shape and atoms relaxed, at 0 K", "program": "dft", "known_error": "In our tests of r²SCAN on three strongly magnetic metals, the net moment's fall with pressure was within 12% of the measured one in two of them, but three times too small in YFe₂, and in 29 crystals whose d ln m/d ln V was 1 or more, another meta-GGA found no magnetic order in half, and typically differed by a factor of two in the rest."}, "notes": ["The remaining notes are on the crystal's structure and ground state.", "r²SCAN puts the magnetic metals Cr, Fe and Co too low in energy beside many of their compounds, so one that has been made can seem unstable, most of all where that element is among its competing phases.", "r²SCAN can give a metal moments that are too large, or that the real one lacks, and can choose the wrong order."], "structure": {"cell": {"a": 7.08, "c": 3.069}, "sites": [["Ti", "3f", 0.422, 0, 0], ["Co", "2d", "1/3", "2/3", 0.5], ["In", "3g", 0.7603, 0, 0.5]], "relaxed_in": "r²SCAN", "starting_structure": "a calculated one, made by putting other elements into a structure from the Materials Project or the Crystallography Open Database and relaxing it with the learned potential PET-OMat"}, "values": {"log_moment_slope_with_log_volume": 2.06, "hydrostatic_bulk_modulus_GPa": 121}, "ground_state": {"method": "r²SCAN", "program": "dft", "energy_above_hull_meV_per_atom": 44, "magnetic_order": "antiferromagnetic"}, "notes_on_the_results": {"notes": ["With 2% less and more volume (steps of 0.02 in ln V), and the shape and atoms relaxed, in the same magnetic order, the pressure changes by +2.53 and −2.31 GPa, which is a bulk modulus of 121 GPa. Each 1% of volume changes a by 0.31% and c by 0.38%.", "The integral of the spin density's size, which is 0.43 μB per atom, changes by −4.18% when squeezed and by +4.08% when stretched, so d ln m/d ln V is 2.06."]}, "run_times": {"this_property": ["r²SCAN relaxation in a fixed cell, 5 runs (8 atoms, 784 k-points, spin-polarised): from 31 s (1 step) to 54 s (3 steps) on 16 vCPUs (Intel Xeon), summing to 3.5 min."]}}